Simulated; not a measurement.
{"formula": "CsBiN", "space_group": "C2/m", "property": "orbital make-up of the electronic states", "method": {"name": "r²SCAN+rVV10, with Löwdin's projections of the states", "program": "our DFT code", "known_error": "In our tests on 61 crystals, our DFT code and VASP agreed within 0.05 eV on a centre and 1 point on a share nine times in ten, but another choice of orbitals often changes a share by 10 to 60% of itself, and typically moves a centre by 0.1 eV, or by 0.3 for an early metal's d and 0.7 for a metal's p."}, "notes": ["Our DFT code projects the states on free atoms' orbitals, made orthogonal by Löwdin's method, and our own script averages over energy, so counts and shares are approximate.", "A shell's centre is the mean energy of the middle 80% of its filled states, over all its element's atoms, and its marks are the means around their 10% and 90% points. Its count includes its share of the bonds, so a formally empty shell has one too.", "Energies are from the Fermi level, and states are counted down to −12 eV, or −17 for Cs 5p and Bi 6s. A shell may have gaps between its marks, so its centre is a mean and needn't be a level. Weight in a distant band can pull a mark far out, and the centre too.", "Densities of states are of both spins, and are converged to about 5%, except beside narrow peaks and in dips. Those at the Fermi level are averaged over about 0.1 eV, so beside a steep edge they take in its tail.", "The empty d shell of Cs isn't projected on, though those of Ca, Sr and Ba are. So the other atoms' figures take in part of that weight, and can read up to about a fifth higher than they would beside one of those three.", "The rest of the states lies in shells that aren't named, such as most elements' outer s, or in no orbital, as between the atoms. Most metals' empty p shells aren't projected on, so their neighbours' counts and shares take in part of that weight.", "These states are calculated without spin–orbit coupling, which would split Bi 6p and Cs 5p."], "caution": "Some of these results are doubtful; see the notes after them.", "structure": {"cell": {"a": 9.63, "b": 5.491, "c": 8.312, "beta": 109.54}, "sites": [["Cs", "4i", 0.0896, 0, 0.3085], ["Bi", "4i", 0.3274, 0, 0.9765], ["N", "4i", 0.4388, 0, 0.4675]], "relaxed_in": "r²SCAN+rVV10", "starting_structure": "a calculated one from the Alexandria database"}, "values": {"filled_shells": {"Cs 5p": {"electrons_per_atom": 6.0, "centre_eV": -10.19, "lower_mark_eV": -10.7, "upper_mark_eV": -9.5}, "Bi 6s": {"electrons_per_atom": 1.9, "centre_eV": -10.73, "lower_mark_eV": -12.2, "upper_mark_eV": -7.8}, "Bi 6p": {"electrons_per_atom": 3.6, "centre_eV": -2.1, "lower_mark_eV": -5.0, "upper_mark_eV": -0.7}, "N 2p": {"electrons_per_atom": 3.1, "centre_eV": -8.83, "lower_mark_eV": -10.9, "upper_mark_eV": -6.1}}, "states_at_the_fermi_level_per_eV_per_atom": 0.34, "mean_states_per_eV_per_atom_in_ranges_from_the_fermi_level": {"−1.5 to 0 eV": 0.36, "−0.3 to 0 eV": 0.2, "0 to 0.3 eV": 0.71, "0 to 1.5 eV": 0.68}, "shares_at_the_fermi_level_percent": {"N 2p": 65, "Bi 6p": 17, "Bi 6s": 1, "the rest": 18}, "states_at_the_fermi_level_per_eV_per_atom_of_its_element": {"Bi 6s": 0.005, "Bi 6p": 0.17, "N 2p": 0.67}}, "ground_state": {"method": "r²SCAN+rVV10", "program": "our DFT code", "energy_above_hull_meV_per_atom": 29, "magnetic_order": "none"}, "notes_on_the_results": {"notes": ["What a shell has below the lowest energy that is counted, as in the 2s bands of N, O and F, is left out, so its count can be short. That limit may run through a band here, so the marks and centres of N 2p may depend on it.", "Within 1.5 eV of the Fermi level the density of states, per eV and atom and averaged over about 0.1 eV, is highest (1.09) at +0.40 eV. It stays above half of that from +0.08 to +1.08 eV. Within 1.5 eV of the Fermi level it is lowest (0.17) at −0.20 eV.", "The remaining notes are on the crystal's structure and ground state.", "The crystal's relaxation moved far from the starting structure."]}, "run_times": {"this_property": ["Our DFT code, r²SCAN+rVV10 single point with density of states (6 atoms, 320 k-points, 2,025-point k-mesh for the density of states): 33 s on 16 vCPUs (Intel Xeon)."]}}